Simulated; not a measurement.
{"material": "amorphous Sn₇₅Al₁₇Ga₈ oxide", "family": "amorphous oxide semiconductors", "design": {"base": "Sn", "second": "Al", "second_percent": 17, "third": "Ga", "third_percent": 8, "fourth": null, "fourth_percent": 0}, "nominal_atomic_percent": {"Al": 5.91, "Ga": 2.78, "O": 65.22, "Sn": 26.09}, "method": "One cell of this glass, which learned potentials quenched from the melt and DFT then relaxed. One cell's values scatter about the glass's. Springs kept the hot anions from pairing. So fast a quench leaves more disorder than a real glass has, and the composition may really crystallise or unmix. VASP then calculated the cells in r²SCAN+rVV10 at one k-point, without spin. A cell counts as relaxed if no force is over 0.15 eV/Å. A learned potential proposes how the ions follow a strain or a field, and directions in which it slides are pinned. That can leave one cell's modulus a fifth too high. The moduli are Voigt's averages, an upper bound. Neighbours are counted within 1.32 times the cation's usual distance to its three nearest anions, and their means are over the cations. The mean bond length averages each kind of bond's median. The formation energy is from the elements' crystals and molecules, whose runs had their own cutoff and k-meshes, with no correction. The electrons' responses are plain r²SCAN's. The spectrum is of independent electrons on a finer mesh, with the empty bands raised by HSE06's shift. Tauc's line is fitted where α is 30,000 to 200,000 per cm, and no gap is given where it ends well below the cells' lowest transitions. The index is at 633 nm, from ε∞ in a finite field, with that spectrum's dispersion.", "check_against_measurements": {"summary": "Against measurements on dense films and bulk glasses of oxides and oxynitrides, this method's mean error, and its root-mean-square error in a change, were: density 1% low and 5% (45 cases); Young's modulus 18% low and 21% (29 cases); index 1% high and 3% (34 cases); dielectric constant κ 3% low and 37% (76 cases); Tauc gap 13% low and 23% (31 cases, and 1 with no value). Over amorphous materials of all sorts, they were 1% high and 2% for 50 bond lengths, and 1% high and 13% for 53 coordination numbers. No formation energy or thermal conductivity was compared.", "properties": {"density": {"bar": "met", "least_change_taken_as_resolved": "12%"}, "Young's modulus": {"bar": "missed, with an error in a change of 21% (23% among films), against a bar of 11% and 64% for predicting no change", "least_change_taken_as_resolved": "26%"}, "refractive index": {"bar": "missed, with an error in a change of 4.1% among films, against a bar of 3.5% and 19% for predicting no change", "least_change_taken_as_resolved": "7%"}, "dielectric constant κ": {"bar": "missed, with an error in a change of 37% (45% among films), against a bar of 15% and 90% for predicting no change", "least_change_taken_as_resolved": "57%"}, "mean bond length": {"bar": "missed, with an error in a change of 2.7% among films, against a bar of 2% and 22% for predicting no change", "least_change_taken_as_resolved": "4%"}, "mean coordination number": {"bar": "missed, with an error in a change of 13% (15% among films), against a bar of 10% and 69% for predicting no change", "least_change_taken_as_resolved": "17%"}}}, "atoms_in_the_cell": {"Al": 5, "Ga": 3, "O": 64, "Sn": 26}, "density_g_per_cm3": 6.044, "youngs_modulus_gpa": 119.731, "mean_coordination": 5.647, "mean_bond_length_angstrom": 2.031, "formation_energy_ev_per_atom": -1.933, "bulk_modulus_gpa": 105.709, "shear_modulus_gpa": 45.656, "failures": [], "structure_from_the_learned_potential": {"cubic_cell_side_angstrom": 10.695, "positions_angstrom": {"Al": [[5.654, 6.57, 6.01], [3.611, 1.458, 5.643], [6.064, 2.01, 4.693], [7.37, 9.518, 3.139], [1.764, 5.73, 2.639]], "Ga": [[5.562, 9.898, 5.838], [5.714, 6.305, 0.539], [2.969, 1.006, 0.0]], "O": [[10.625, 2.641, 8.057], [9.26, 0.475, 7.613], [3.499, 9.712, 10.044], [9.852, 0.423, 5.007], [3.491, 3.183, 3.581], [8.813, 3.474, 3.007], [4.63, 5.499, 9.931], [2.558, 2.791, 6.293], [2.245, 0.924, 4.33], [1.254, 10.385, 6.866], [2.216, 2.501, 0.905], [7.724, 2.087, 5.371], [5.692, 9.35, 2.742], [2.075, 4.763, 8.734], [0.953, 4.189, 3.173], [2.248, 0.898, 8.951], [4.008, 10.684, 6.782], [10.389, 4.094, 0.033], [7.229, 5.438, 1.215], [5.446, 6.786, 2.331], [7.888, 6.968, 9.4], [6.972, 6.991, 7.014], [8.084, 7.92, 2.993], [3.41, 8.528, 1.723], [8.322, 5.731, 4.767], [2.201, 7.741, 7.395], [8.468, 0.029, 2.377], [7.247, 1.972, 8.257], [4.956, 2.883, 5.695], [0.267, 9.449, 2.947], [5.808, 8.07, 10.598], [8.197, 4.382, 7.716], [7.948, 9.599, 9.568], [9.78, 8.761, 0.825], [10.656, 1.577, 2.617], [5.034, 0.595, 4.753], [10.212, 3.327, 5.587], [4.441, 2.233, 10.137], [10.339, 6.538, 9.233], [4.157, 0.682, 1.519], [4.419, 5.612, 6.825], [0.659, 9.33, 9.368], [5.148, 8.114, 5.208], [2.371, 8.566, 4.672], [10.505, 5.788, 6.584], [1.555, 10.576, 0.914], [7.398, 9.917, 4.83], [2.353, 5.104, 1.032], [2.06, 5.292, 5.811], [9.43, 5.746, 2.292], [0.989, 7.064, 1.451], [4.589, 8.123, 8.113], [3.174, 6.105, 3.628], [9.835, 0.848, 10.298], [2.342, 7.092, 9.953], [9.239, 8.242, 7.558], [6.793, 9.744, 7.221], [7.672, 2.55, 0.441], [6.377, 0.328, 0.297], [5.691, 5.463, 4.63], [0.488, 6.522, 3.916], [5.132, 3.894, 1.512], [10.406, 8.603, 5.378], [6.688, 1.918, 3.06]], "Sn": [[0.352, 0.654, 8.526], [0.973, 10.135, 4.783], [3.466, 6.401, 8.402], [1.16, 7.171, 5.767], [9.954, 4.771, 4.177], [2.87, 9.655, 7.997], [5.764, 2.032, 1.258], [3.81, 4.454, 5.091], [0.95, 5.57, 10.325], [4.081, 7.904, 3.503], [8.797, 1.584, 3.692], [7.854, 0.92, 9.744], [8.79, 9.718, 6.259], [8.727, 2.617, 7.074], [1.845, 2.373, 2.886], [10.053, 7.673, 2.584], [1.916, 8.684, 0.36], [9.53, 8.344, 9.577], [10.314, 10.69, 1.407], [7.117, 6.044, 3.207], [4.985, 9.622, 0.895], [1.083, 3.914, 6.965], [8.783, 6.199, 7.619], [6.553, 8.314, 8.642], [8.758, 4.14, 1.057], [3.674, 3.893, 0.191]]}}, "structure_relaxed_by_dft": {"cubic_cell_side_angstrom": 10.696, "positions_angstrom": {"Al": [[5.655, 6.579, 6.02], [3.598, 1.463, 5.647], [6.058, 2.027, 4.707], [7.372, 9.507, 3.135], [1.772, 5.725, 2.638]], "Ga": [[5.563, 9.899, 5.833], [5.72, 6.303, 0.535], [2.969, 1.005, 10.687]], "O": [[10.623, 2.64, 8.062], [9.264, 0.473, 7.601], [3.502, 9.724, 10.046], [9.844, 0.422, 5.003], [3.508, 3.158, 3.596], [8.823, 3.471, 3.003], [4.632, 5.505, 9.918], [2.531, 2.761, 6.31], [2.24, 0.92, 4.33], [1.244, 10.383, 6.864], [2.214, 2.504, 0.896], [7.72, 2.087, 5.381], [5.689, 9.353, 2.752], [2.078, 4.757, 8.741], [0.981, 4.177, 3.184], [2.242, 0.902, 8.944], [3.997, 10.677, 6.774], [10.387, 4.084, 10.696], [7.238, 5.438, 1.229], [5.43, 6.791, 2.333], [7.882, 6.97, 9.409], [6.983, 6.999, 7.009], [8.086, 7.905, 2.981], [3.41, 8.541, 1.724], [8.339, 5.736, 4.738], [2.2, 7.74, 7.392], [8.465, 0.025, 2.379], [7.252, 1.983, 8.278], [4.948, 2.899, 5.714], [0.263, 9.447, 2.949], [5.803, 8.08, 10.603], [8.215, 4.385, 7.725], [7.949, 9.609, 9.573], [9.785, 8.758, 0.827], [10.659, 1.577, 2.621], [5.031, 0.609, 4.753], [10.211, 3.327, 5.582], [4.443, 2.232, 10.118], [10.335, 6.54, 9.254], [4.149, 0.692, 1.537], [4.414, 5.626, 6.824], [0.66, 9.336, 9.369], [5.147, 8.11, 5.206], [2.37, 8.56, 4.669], [10.511, 5.788, 6.602], [1.552, 10.577, 0.917], [7.401, 9.895, 4.829], [2.359, 5.098, 1.031], [2.063, 5.279, 5.81], [9.499, 5.73, 2.245], [1.01, 7.074, 1.459], [4.592, 8.127, 8.115], [3.175, 6.101, 3.637], [9.834, 0.839, 10.3], [2.345, 7.097, 9.952], [9.251, 8.249, 7.563], [6.792, 9.752, 7.228], [7.678, 2.555, 0.454], [6.365, 0.336, 0.298], [5.699, 5.464, 4.641], [0.492, 6.512, 3.917], [5.113, 3.909, 1.494], [10.399, 8.594, 5.37], [6.683, 1.932, 3.07]], "Sn": [[0.346, 0.656, 8.524], [0.967, 10.134, 4.783], [3.467, 6.408, 8.402], [1.156, 7.164, 5.767], [9.969, 4.763, 4.161], [2.862, 9.656, 7.999], [5.757, 2.045, 1.27], [3.818, 4.464, 5.083], [0.952, 5.571, 10.332], [4.068, 7.908, 3.503], [8.792, 1.583, 3.693], [7.851, 0.927, 9.762], [8.793, 9.716, 6.258], [8.726, 2.616, 7.08], [1.86, 2.362, 2.876], [10.06, 7.665, 2.579], [1.918, 8.686, 0.365], [9.531, 8.353, 9.582], [10.314, 10.692, 1.413], [7.095, 6.048, 3.212], [4.984, 9.633, 0.904], [1.077, 3.911, 6.963], [8.785, 6.206, 7.631], [6.551, 8.323, 8.651], [8.772, 4.143, 1.053], [3.67, 3.897, 0.15]]}}, "run_times": ["melt and quench on the learned potential PET-MAD-S 1.6 (with VASP's single points, to correct its pressure), 6 runs (98 to 103 atoms): 3,509 to 4,511 s each on 16 vCPUs (AMD EPYC).", "r²SCAN+rVV10 relaxation in VASP, 6 runs (98 to 103 atoms): 725 to 3,055 s each on 16 vCPUs (AMD EPYC).", "r²SCAN response to a field in VASP, 4 runs (98 to 103 atoms): 1,257 to 3,462 s each on 16 vCPUs (AMD EPYC, Intel Xeon).", "r²SCAN+rVV10 force constants in VASP, 4 runs (98 to 103 atoms): 933 to 1,235 s each on 16 vCPUs (AMD EPYC, Intel Xeon).", "r²SCAN+rVV10 elastic constants in VASP, 6 runs (98 to 103 atoms): 1,729 to 3,649 s each on 16 vCPUs (AMD EPYC).", "HSE06 levels in VASP, 4 runs (98 to 103 atoms): 329 to 435 s each on 16 vCPUs (AMD EPYC).", "r²SCAN optical spectrum in VASP, 4 runs (98 to 103 atoms): 1,682 to 2,497 s each on 16 vCPUs (AMD EPYC)."]}